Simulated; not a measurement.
{"formula": "BeCdGe2As4", "space_group": "I-4", "property": "relaxed structure and formation energy", "method": {"name": "r²SCAN", "program": "dft", "known_error": "On compounds other than oxides and halides in our tests, it missed measured formation enthalpies by 0.06 eV per atom and volumes by 1.6% on average. Its competing phases and elements may have used any of our builds. Put on one zero, their energies agreed within 0.13 meV per atom in nine of ten, but about one magnetic run in fifty ended in another state."}, "notes": ["A learned potential took the relaxation's first steps, and DFT finished it. No distortion of lower symmetry was looked for, except any that an order of spins or orbitals brings, so the crystal may be unstable against one.", "The hull is built from a list of measured and predicted phases of these elements, in the same method. Most of those were relaxed by a learned potential and then loosely by DFT, which in a few left the potential's cell as it was.", "A label such as Ge1 counts that element's sites, in the structure's order.", "The formation energy is relative to hcp Be, hcp Cd, diamond Ge and black As (not its usual form).", "Our list of phases has no other structure of this formula, so none was compared."], "caution": "Some of these results are doubtful; see the notes after them.", "structure": {"cell": {"a": 5.66, "c": 11.203}, "sites": [["Be", "2a", 0, 0, 0], ["Cd", "2c", 0, 0.5, 0.25], ["Ge", "2b", 0, 0, 0.5], ["Ge", "2d", 0, 0.5, 0.75], ["As", "8g", 0.2254, 0.2497, 0.8849]], "relaxed_in": "r²SCAN", "before_relaxation": {"source": "a calculated one from the Open Quantum Materials Database", "space_group": "I-4", "cell": {"a": 5.72, "c": 11.347}, "sites": [["Be", "2a", 0, 0, 0], ["Cd", "2c", 0, 0.5, 0.25], ["Ge", "2b", 0, 0, 0.5], ["Ge", "2d", 0, 0.5, 0.75], ["As", "8g", 0.2241, 0.2471, 0.8853]]}}, "values": {"formation_energy_eV_per_atom": -0.158, "energy_above_hull_meV_per_atom": 39, "cohesive_energy_eV_per_atom": 3.17, "band_gap_eV": 0.64, "gap_is_direct": false, "least_direct_gap_eV": 0.72, "density_g_per_cm3": 5.24, "volume_Å3_per_atom": 22.43, "magnetic_order": "none", "dimensions_of_bonding": 3, "is_polar": false, "nearest_neighbours_Å": {"Be–As": 2.3, "Ge–As": 2.43, "Cd–As": 2.59}, "neighbours": {"Be": "4 As at 2.30 Å [BeAs₄ tetrahedron]", "Cd": "4 As at 2.59 Å [CdAs₄ tetrahedron]", "Ge1": "4 As at 2.47 Å [GeAs₄ tetrahedron, angles 106 to 117°]", "Ge2": "4 As at 2.43 Å [GeAs₄ tetrahedron, angles 103 to 113°]", "As": "1 Be at 2.30 Å, 2 Ge at 2.43 and 2.47 Å and 1 Cd at 2.59 Å"}, "shortest_distances_of_other_pairs_Å": {"Be–Cd": 3.98, "Be–Ge": 3.98, "Cd–Ge": 3.98, "Ge–Ge": 3.98}, "lowest_mixture_of_other_formulas": [{"formula": "BeGeAs2", "space_group": "I-42d", "share_of_atoms": 0.5, "formation_energy_eV_per_atom": -0.244, "structure_is_from": "the Materials Project"}, {"formula": "CdGeAs2", "space_group": "I-42d", "share_of_atoms": 0.5, "formation_energy_eV_per_atom": -0.151, "structure_is_from": "the Materials Project"}], "energy_above_that_mixture_meV_per_atom": 39}, "notes_on_the_results": {"notes": ["With a gap as narrow as this crystal's, r²SCAN can put the wrong valley lowest, as it does in Ge.", "Through its 4 As, Be shares corners with 4 Cd and 8 Ge. Through its 4 As, Cd shares corners with 4 Be and 8 Ge. Through its 4 As, each Ge shares corners with 4 Be, 4 Cd and 4 Ge (Ge–As–Ge 109°).", "No moments survive from a start with parallel spins.", "The band gap is indirect, from Γ to the zone-boundary point k = (0.5, 0.5, 0). The least direct gap lies at Γ. Here k is in the reciprocal axes of the conventional cell.", "At its size, the gap in r²SCAN is typically 20 to 40% too narrow, by our tests, and can be under half the real one."]}, "run_times": {"relaxation_and_ground_state": ["The learned potential PET-MAD, first guess at the structure, which DFT may not use (8 atoms): 10 s on 4 vCPUs (Intel Xeon).", "r²SCAN single point, 3 runs (8 atoms): from 11 s (4×4×4 k-mesh, spin-polarised) to 16 s (256 k-points) on 4 vCPUs, summing to 40 s.", "r²SCAN relaxation (8 atoms, 5×5×5 k-mesh, 5 steps): 15 s on 4 vCPUs (Intel Xeon).", "r²SCAN single point with band energies, 2 runs (8 atoms, 128 k-points): 12 s (bands at 8 k-points) and 24 s (bands at 97 k-points) on 4 vCPUs (Intel Xeon).", "Together these used 6.7 vCPU-minutes."]}}